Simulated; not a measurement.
{"formula": "Mo3Al2C", "space_group": "P4_132", "property": "core-level shift in X-ray photoemission", "of": {"line": "Al 2p", "reference": "aluminium, in space group 225"}, "method": {"name": "r²SCAN without spin–orbit coupling, with a core electron lifted to the Fermi level on one atom in a supercell of 48 atoms, and the valence electrons relaxed (ΔSCF). Our own script subtracts the reference crystal's result", "program": "VASP 6.6.1", "known_error": "In our tests on 43 lines of metals it missed the measured shifts by 0.3 eV on average, and Pd's and Pt's in intermetallics were about 0.6 too high."}, "notes": ["A positive shift is a higher binding energy than the reference's. The initial-state part is from the level's depth in the ground state, and the screening part is positive where the hole is screened less well than in the reference. Satellites, vibrations and surfaces are left out.", "The level's depth is from the crystal's own cell, and the screening part from two runs of the supercell with the same settings, with the hole and without. There the hole's atom is a species of its own, and the others may have softer PAW files.", "The reference was calculated at its measured structure."], "values": {"binding_energy_from_the_fermi_level_eV": 72.36, "binding_energy_shift_eV": -0.34, "initial_state_part_eV": -0.71, "screening_part_eV": 0.37, "counted_from": "the Fermi level", "reference_counted_from": "the Fermi level"}, "structure": {"cell": {"a": 6.853}, "sites": [["Mo", "12d", 0.125, 0.2015, 0.4515], ["Al", "8c", 0.0668, 0.0668, 0.0668], ["C", "4a", 0.375, 0.375, 0.375]], "relaxed_in": "r²SCAN", "starting_structure": "a calculated one from the Materials Project"}, "ground_state": {"method": "r²SCAN", "program": "our DFT code", "energy_above_hull_meV_per_atom": 61, "magnetic_order": "none"}, "run_times": {"this_property": ["VASP, r²SCAN ground state with its core levels, 2 runs: 12 s (1 atom, 23×23×23 k-mesh) and 4.4 min (24 atoms, 250 k-points) on 16 vCPUs (AMD EPYC).", "VASP, r²SCAN ΔSCF core-level binding energy from a ground state and a core-hole run, 2 runs (4×4×4 k-mesh): 77 s (27 atoms) and 11 min (48 atoms) on 16 vCPUs (AMD EPYC).", "Together these used 4.6 vCPU-hours.", "Its runs, timed or not, include those on its reference."]}}